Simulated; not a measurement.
{"formula": "C25H20Cl4O8S4Si", "space_group": "I-4", "property": "band gap", "method": {"name": "HSE06, without phonons or spin–orbit coupling, but for the values that name the coupling", "program": "dft", "known_error": "In our tests on crystals of molecules or rare-gas atoms, HSE06's gap was 2 to 4.6 eV narrower than our G₀W₀'s and 3.8 narrower than one measured band gap, though 0.3 above one edge of absorption."}, "notes": ["HSE06's band edges were sought on its k-mesh, at points where the ground state's bands lie at or near their edges, and where its own levels pointed to a narrower gap. So a place that symmetry doesn't fix is usually taken from those bands, and is only rough.", "Coordinates of k are in the reciprocal axes of the conventional cell."], "structure": {"cell": {"a": 12.914, "c": 8.831}, "sites": [["H", "8g", 0.0702, 0.3598, 0.7212], ["H", "8g", 0.0689, 0.2643, 0.4355], ["H", "8g", 0.1081, 0.8598, 0.4282], ["H", "8g", 0.1798, 0.2642, 0.3161], ["H", "8g", 0.2136, 0.7709, 0.421], ["Si", "2a", 0, 0, 0], ["C", "2c", 0, 0.5, 0.25], ["C", "8g", 0.0016, 0.884, 0.8782], ["C", "8g", 0.0368, 0.2863, 0.7534], ["C", "8g", 0.0444, 0.765, 0.6872], ["C", "8g", 0.0664, 0.8614, 0.7588], ["C", "8g", 0.1285, 0.2159, 0.3851], ["C", "8g", 0.1591, 0.8101, 0.4957], ["O", "8g", 0.0752, 0.1437, 0.2884], ["O", "8g", 0.0982, 0.7294, 0.5655], ["S", "8g", 0.0864, 0.215, 0.8997], ["Cl", "8g", 0.0065, 0.388, 0.1337]], "relaxed_in": "r²SCAN+rVV10", "starting_structure": "a measured one from the Crystallography Open Database"}, "values": {"band_gap_eV": 4.03, "gap_type": "indirect", "valence_top_at": "Γ", "conduction_bottom_at": "zone-boundary point k = (1, 0, 0)", "least_direct_gap_eV": 4.11, "least_direct_gap_at": "near k = (0.67, 0, 0)", "band_gap_with_spin_orbit_eV": 4.03}, "ground_state": {"method": "r²SCAN+rVV10", "program": "dft", "energy_above_hull_meV_per_atom": 398, "band_gap_eV": 3.02, "magnetic_order": "none"}, "notes_on_the_results": {"notes": ["Spin–orbit coupling doesn't change the gap in r²SCAN on this structure, and so is taken not to change HSE06's."]}, "run_times": {"this_property": ["HSE06 single point with band energies (62 atoms, 3×3×3 k-mesh, bands at 5 k-points): 63 s on 32 vCPUs (AMD EPYC).", "r²SCAN single point, 2 runs (62 atoms): 7 s (3×3×3 k-mesh) and 10 s (48 k-points) on 16 vCPUs (AMD EPYC).", "r²SCAN single point with band energies, 2 runs (62 atoms, 3×3×3 k-mesh): 17 s (bands at 27 k-points) and 17 s (bands at 16 k-points) on 16 vCPUs (AMD EPYC).", "r²SCAN+SOC single point with band energies (62 atoms, 3×3×3 k-mesh, with a search for the band edges over many further k-points): 3.1 min on 16 vCPUs (Intel Xeon).", "Together these used 97 vCPU-minutes.", "Of these, the runs added for a study of the band edges with spin–orbit coupling (methods run: r²SCAN, r²SCAN+SOC) used 63 vCPU-minutes.", "A calculation may also rest on runs that weren't added for it."]}}